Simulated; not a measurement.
{"formula": "La2Ni3AuGe4", "space_group": "P-4m2", "property": "electric field gradients and quadrupole couplings", "method": {"name": "r²SCAN", "program": "our DFT code", "known_error": "These runs use's own PAW data, which differ from the ground state's."}, "notes": ["The gradients are for atoms at rest. Vzz is the tensor's principal value of largest size. A coupling is the size of eQVzz/h, for the isotope's tabulated quadrupole moment Q (Stone, IAEA, INDC(NDS)-0833, 2021). A site's number counts its element's sites in the structure's order.", "Spin–orbit coupling is left out, which can move the gradients at and beside Au. In our tests it moved some heavy elements' by next to nothing, and Bi's in Bi₂Se₃ by over half."], "caution": "Some of these results are doubtful; see the notes after them.", "structure": {"cell": {"a": 4.254, "c": 9.906}, "sites": [["La", "2g", 0, 0.5, 0.257], ["Ni", "1a", 0, 0, 0], ["Ni", "2g", 0, 0.5, 0.6148], ["Au", "1b", 0.5, 0.5, 0], ["Ge", "1c", 0.5, 0.5, 0.5], ["Ge", "1d", 0, 0, 0.5], ["Ge", "2g", 0, 0.5, 0.8563]], "relaxed_in": "r²SCAN", "starting_structure": "a calculated one from the Alexandria database"}, "values": {"sites": {"La": {"Vzz_1e21_V_per_m2": 2.79, "asymmetry": 0.27, "isotope": "139La", "quadrupole_coupling_size_MHz": 13.9, "highest_NQR_line_MHz": 2.95}, "Ni1": {"Vzz_1e21_V_per_m2": 0.2, "asymmetry": 0.0, "isotope": "61Ni", "quadrupole_coupling_size_MHz": 0.791, "highest_NQR_line_MHz": 0.395}, "Ni2": {"Vzz_1e21_V_per_m2": -1.7, "asymmetry": 0.01, "isotope": "61Ni", "quadrupole_coupling_size_MHz": 6.65, "highest_NQR_line_MHz": 3.32}, "Au": {"Vzz_1e21_V_per_m2": -4.37, "asymmetry": 0.0, "Vzz_axis": "along c", "isotope": "197Au", "quadrupole_coupling_size_MHz": 57.9, "highest_NQR_line_MHz": 28.9}, "Ge1": {"Vzz_1e21_V_per_m2": -9.5, "asymmetry": 0.0, "isotope": "73Ge", "quadrupole_coupling_size_MHz": 45.0, "highest_NQR_line_MHz": 7.51}, "Ge2": {"Vzz_1e21_V_per_m2": -9.63, "asymmetry": 0.0, "isotope": "73Ge", "quadrupole_coupling_size_MHz": 45.6, "highest_NQR_line_MHz": 7.6}, "Ge3": {"Vzz_1e21_V_per_m2": -2.08, "asymmetry": 0.6, "isotope": "73Ge", "quadrupole_coupling_size_MHz": 9.85, "highest_NQR_line_MHz": 1.59}}}, "ground_state": {"method": "r²SCAN", "program": "our DFT code", "energy_above_hull_meV_per_atom": 20, "magnetic_order": "none"}, "notes_on_the_results": {"notes": ["By Löwdin's projections in our DFT code, Au's d orbitals hold 9.53 electrons, and dxy + dx²−y² − (dxz + dyz)/2 − dz² is +0.03, with z along the axis of Vzz. These counts move charge from anions to cations, so they compare only between sites with like neighbours, and to about 0.03 electron. A positive imbalance makes Vzz more positive, but uneven p orbitals, which aren't counted, often outweigh it.", "The gradient at Au is less sure than the known error says. Those of linear gold(I) were 11 to 38% too small, and those of square-planar gold(III) up to 1.9 mm/s off, most of all where the measured one is near zero.", "The gradient at Ni1 and Ni2 is less sure than the known error says. In our repeats of gradients over 0.3 × 10²¹ V/m² that passed our other checks, our DFT code's and VASP's sizes differed by over a quarter at 17 of 48 sites of Ni, against 4% of the sites of most other elements.", "At La, Ni1, Ni2, Ge1, Ge2 and Ge3, a coarser mesh of k-points may change the gradient by up to a quarter, or by 0.04 × 10²¹ V/m² where it is small."]}, "run_times": {"this_property": ["Our DFT code, r²SCAN single point with electric field gradients (10 atoms, 2,250 k-points): 4.7 min on 4 vCPUs (Intel Xeon).", "Our DFT code, r²SCAN single point with electric field gradients on a coarser k-mesh as a check (10 atoms, 1,024 k-points): 81 s on 4 vCPUs (Intel Xeon).", "Our DFT code, r²SCAN single point (10 atoms, 486 k-points): 47 s on 4 vCPUs (AMD EPYC).", "Together these used 27 vCPU-minutes."]}}